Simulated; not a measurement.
{"formula": "Cs3LiTi7O16", "space_group": "P1", "property": "point defect", "of": {"defect": "Ti vacancy", "site": ["Ti", "1a", 0.2035, 0.0981, 0.6194]}, "method": {"name": "r²SCAN supercell at one k-point, searched from several starting structures in PBEsol, corrected for its size, and set against HSE06's band edges", "program": "VASP 6.6.1, with our DFT code for the band edges and the permittivity, and pydefect 0.10.1 for the correction"}, "notes": ["The remaining notes are on the crystal's structure and ground state.", "In a wide-gap oxide of Ti, V, Nb, Ta, Mo or W, the gap in r²SCAN is typically 0 to 15% below the measured edge of absorption, by our tests."], "caution": "Some of these results are doubtful; see the notes after them.", "structure": {"cell": {"a": 7.06, "b": 7.089, "c": 8.819, "alpha": 103.73, "beta": 89.93, "gamma": 114.7}, "sites": [["Cs", "1a", 0, 0, 0], ["Cs", "1a", 0.311, 0.6888, 1.0077], ["Cs", "1a", 0.6946, 0.318, 1.0157], ["Li", "1a", 0.0445, 0.6405, 0.3747], ["Ti", "1a", -0.0431, 0.3567, 0.6179], ["Ti", "1a", 0.2035, 0.0981, 0.6194], ["Ti", "1a", 0.285, 0.3971, 0.3735], ["Ti", "1a", 0.449, 0.8498, 0.6183], ["Ti", "1a", 0.5464, 0.145, 0.3906], ["Ti", "1a", 0.7107, 0.6037, 0.6191], ["Ti", "1a", 0.803, 0.8811, 0.3741], ["O", "1a", 0.0545, 0.1639, 0.4429], ["O", "1a", 0.1521, 0.4391, 0.2325], ["O", "1a", 0.0967, 0.272, 0.752], ["O", "1a", 0.2063, 0.5736, 0.5653], ["O", "1a", 0.3134, 0.9241, 0.4522], ["O", "1a", 0.3347, 1.0096, 0.7559], ["O", "1a", 0.3989, 0.2137, 0.2563], ["O", "1a", 0.4502, 0.3349, 0.5756], ["O", "1a", 0.5532, 0.6628, 0.4389], ["O", "1a", 0.6023, 0.7772, 0.7509], ["O", "1a", 0.6567, 0.9834, 0.2566], ["O", "1a", 0.6967, 0.0887, 0.5751], ["O", "1a", 0.7976, 0.4111, 0.4523], ["O", "1a", 0.8911, 0.7357, 0.233], ["O", "1a", 0.8667, 0.5418, 0.7556], ["O", "1a", 0.9388, 0.8413, 0.565]], "relaxed_in": "r²SCAN", "starting_structure": "a guess, made by putting other elements into another crystal's structure, and relaxing or resizing it with learned potentials"}, "values": {"host_band_gap_eV": 4.56, "stable_charges": null, "transition_levels": [{"charges": "+4/+3", "above_valence_band_eV": 0.04, "below_conduction_band_eV": 4.52}, {"charges": "+3/+2", "above_valence_band_eV": null, "below_conduction_band_eV": null}, {"charges": "+2/+1", "above_valence_band_eV": null, "below_conduction_band_eV": null}, {"charges": "+1/0", "above_valence_band_eV": 1.35, "below_conduction_band_eV": 3.21}, {"charges": "0/-1", "above_valence_band_eV": 1.41, "below_conduction_band_eV": 3.15}, {"charges": "-1/-2", "above_valence_band_eV": null, "below_conduction_band_eV": null}, {"charges": "-2/-4", "above_valence_band_eV": null, "below_conduction_band_eV": null}], "formation_energy_with_fermi_level_at_valence_band_top_eV": {"+4": 2.21, "+3": 2.25, "+2": null, "+1": 4.1, "0": 5.45, "-1": 6.86, "-2": null, "-4": 12.28}, "formation_energy_with_fermi_level_in_mid_gap_eV": 3.16, "growth_for_these_energies": {"favours_the_defect": "most", "chemical_potentials_from_elements_at_0_K_eV": {"Ti": -8.05}, "in_equilibrium_with": ["O₂ gas at 1000 K and 1 bar", "solid Li₂TiO₃ from the Materials Project", "solid Cs₂Ti₂O₅ (structure by analogy)"]}, "opposite_growth": {"chemical_potentials_from_elements_at_0_K_eV": {"Ti": -0.99}, "in_equilibrium_with": ["solid Cs₂Ti₂O₅ (structure by analogy)", "solid TiO from the Materials Project", "solid LiTiO₂ from the Materials Project"], "adds_to_formation_energy_eV": 7.05}, "unpaired_electrons": {"+4": 0, "+3": 1, "+2": 0, "+1": 1, "0": 0, "-1": 1, "-2": 0, "-4": 0}}, "ground_state": {"method": "r²SCAN", "program": "our DFT code", "energy_above_hull_meV_per_atom": 0, "magnetic_order": "none"}, "notes_on_the_results": {"notes": ["Charges from +4 to −4 were calculated, in a supercell of 81 atoms whose images lie 10.3 Å apart. There, at one mean-value k-point, away from Γ, VASP relaxed 93 defect structures with PBEsol, and then, with r²SCAN, the best at each charge that the defect held. A relaxation stops, often at its first step in the second functional, once it is predicted to gain under 4 meV more in the first or 8 meV in the second, and that gain is counted. One that runs out of steps may have up to 50 meV left. The size correction (after Kumagai and Oba) uses a static permittivity of 9 to 55 by axis. Of three sites it is on the one that is lowest at a charge of −4, by 0.80 and 2.68 eV in PBEsol. Its other charges were started only there, and on another site its levels may differ. Of the seven sites that Ti has, only three were calculated.", "Aligned by the mean electrostatic potential, HSE06's valence-band top lies 0.68 eV below r²SCAN's, and its conduction-band bottom 0.56 eV above r²SCAN's, whose gap is 3.32 eV with the supercell's settings. Unless it is said below, a deep level stays put while those edges move, so its depth changes by that edge's shift.", "At a charge of −4, its 6 nearest O (at first 1.88 to 2.12 Å away) move by 0.1 to 0.6 Å outwards. At a charge of −1, with one unpaired electron and 90% of the atoms' spin on two O, one O atom nearby moves 3.0 Å, into the empty site, and then has 1 O at 1.33 Å. At a charge of 0, one O atom nearby moves 1.8 Å, into the empty site, and then has 2 O at 1.47 Å. At a charge of +1, with one unpaired electron and 89% of the atoms' spin on three O, one O atom nearby moves 1.8 Å, into the empty site, and then has 2 O at 1.36 Å. At a charge of +3, with one unpaired electron and 81% of the atoms' spin on two O, one O atom nearby moves 1.8 Å, into the empty site, and then has 2 O at 1.32 to 1.40 Å, and 5 atoms have between them formed 3 O–O bonds of 1.32 to 1.53 Å.", "At a charge of +2 it or the atoms near it can rearrange, but the best such structure that was found misses being stable by 0.39 eV where it comes nearest: one O atom nearby moves 1.9 Å, into the empty site, and then has 2 O at 1.45 Å, while one other O atom moves 1.1 Å towards the site, and 4 atoms have between them formed 3 O–O bonds of 1.45 Å.", "The following capture's numbers are only for information, and aren't settled, since the energy of one of its two charges isn't. At a charge of −1 the defect can capture an electron from the conduction-band bottom, which frees 2.31 eV. The atoms then move, by 11.3 amu^½ Å in mass-weighted distance, and give 1.18 eV to phonons, so the emission peaks at 1.12 eV. Of that relaxation, 0.30 eV is the correction for the cell's size, mostly for the ions' polarisation beyond it. The motion and its forces are only those within the cell. By the forces that set off that motion, the phonons' mean energy is 87 meV, and so the Huang–Rhys factor is 14. That makes the band 0.76 eV wide at half its height in the cold, and 0.78 eV at 300 K. The two states' parabolas cross 0.27 eV up, which is the classical barrier to capture without light. Any error in HSE06's gap passes into these energies. This capture is at the level (−1/−2), 2.25 eV above the valence-band top and 2.31 eV below the conduction-band bottom. That isn't among the levels above, since the state at a charge of −2 misses being stable by 0.45 eV where it comes nearest. In that state, one O atom nearby moves 2.7 Å, into the empty site, and then has 1 O at 1.49 Å.", "At a charge of −2 or above, the vacancy's holes can bond the anions around it in many ways. So further starting structures brought those anions together, or moved one towards the empty site. The most promising new structures, if any, were also relaxed in r²SCAN, and count where it finds them clearly lower. A still lower one isn't ruled out. That near the valence-band top, and at so high a charge, (+4/+3) may not lie in the gap at all, given the error of the correction for the cell's size.", "The closed shell at a charge of +2 came out unstable beside a stable open one, from whose structure it wasn't started. So a lower form or spin of it may have been missed, and its energy and levels aren't settled. The closed shell at a charge of −2 came out unstable beside a stable open one, from whose structure it wasn't started. So a lower form or spin of it may have been missed, and its energy and levels aren't settled. With the Fermi level at the conduction-band bottom, Li on Ti's site and a distant vacancy of Li together cost 0.6 eV less, so there this vacancy may turn into such a pair.", "These numbers aren't settled, and are only for information. The charges that came out stable are +4, +3, +1, 0, −1 and −4. With the Fermi level at the valence-band top, the formation energy came out at 3.56 eV at a charge of +2 and 9.11 eV at −2. Counted from the valence-band top, the runs put the level (+3/+1) at 0.93 eV and the level (−1/−4) at 1.81 eV.", "With the Fermi level at the valence-band top, the formation energy is 10.64 eV at a charge of −3. By these runs that charge is never stable.", "O₂ is taken as no richer than at 1000 K and 1 bar, and all else is at 0 K. With the Fermi level less than 1.49 eV below the conduction-band bottom its energy is below zero, so it would form until it had pushed the Fermi level back.", "The size correction reaches 1.6 eV, so the energy at a charge of −4 is less sure. The level (+4/+3) lies inside r²SCAN's own valence band, and would leave the gap if it moved with that edge to HSE06's. By this method, the last hole at a charge of +4 is bound hardly more deeply, if at all, than one that traps itself in the perfect crystal, which gains 0.66 eV with its self-interaction avoided. So it may belong or pass to the host, and that charge may not be stable. The charge 0 is stable by only 0.03 eV, which is within this method's error, so it may not be stable at all. Its structure at a charge of +4 isn't described here, and may differ by bonds that are broken or made. Only the nearest neighbours are listed, so longer bonds may be left out. In such a compound of Ti, HSE06's gap may be too wide as well as too narrow, and the levels' depths err with it. The edges' error also passes into the formation energies of charged states, and of those with a shallow or localised carrier.", "The remaining notes are on the crystal's structure and ground state.", "The crystal's relaxation moved far from the starting structure."], "on_the_method": {"known_error": "This sort of defect wasn't checked systematically, but donors' levels deeper than 0.1 eV were 0.4 eV from measured ones on average, and anion vacancies' 0.6 eV; formation energies were 0.5 eV off for Schottky and Frenkel pairs, nearly all in halides, and a like calculation of neutral oxygen vacancies was 0.8 eV off."}}, "run_times": {"this_property": ["Our DFT code, r²SCAN single point (27 atoms, 24 k-points): 28 s on 4 vCPUs (Intel Xeon).", "Our DFT code, HSE06 single point with band energies (27 atoms, 18 k-points, bands at 4 k-points): 3.1 min on 16 vCPUs (Intel Xeon).", "Our DFT code, r²SCAN single point with band energies (27 atoms, 48 k-points, bands at 4 k-points): 10 s on 16 vCPUs (AMD EPYC).", "Our DFT code, r²SCAN DFPT Γ-point phonons, permittivity and Born charges with their ground state (27 atoms, 24 k-points, further k-points of its own for the field's response): 76 s on 16 vCPUs (AMD EPYC).", "pydefect, finite-size charge corrections, 99 runs: 2 to 8 s each on 4 vCPUs, summing to 5.0 min.", "Its runs, timed or not, include those on the perfect crystal, and any on an element, but not those behind its hull of competing phases."]}}